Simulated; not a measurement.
{"formula": "Ca2AcBiO6", "space_group": "R3", "property": "effective masses", "method": {"name": "r²SCAN without spin–orbit coupling or phonons, as the bare bands' conductivity masses, averaged over each edge's carriers at 300 K", "program": "The DFT code and BoltzTraP2 26.3.1"}, "notes": ["A carrier's mass is the harmonic mean over directions.", "The distance to the next band is the least at one k-point, among the states within 0.1 eV of the edge.", "Spin–orbit coupling on its heavy atoms can change the masses markedly.", "Coordinates of k are in the reciprocal axes of the conventional cell.", "The remaining notes are on the crystal's structure and ground state.", "The gap in r²SCAN is typically 20 to 30% too narrow, by our tests."], "caution": "Some of these results are doubtful; see the notes after them.", "structure": {"cell": {"a": 5.919, "c": 15.51}, "sites": [["Ca", "3a", 0, 0, 0], ["Ca", "3a", 0, 0, 0.4924], ["Bi", "3a", 0, 0, 0.7031], ["Ac", "3a", 0, 0, 0.2196], ["O", "9b", 0.0137, 0.7346, 0.6115], ["O", "9b", 0.0348, 0.3308, 0.7686]], "relaxed_in": "r²SCAN", "starting_structure": "a calculated one from the Alexandria database"}, "values": {"electron_mass_mₑ": 0.72, "electron_masses_by_direction_mₑ": {"in the ab plane": 0.68, "along c": 0.85}, "electron_density_of_states_mass_mₑ": 0.68, "effective_density_of_conduction_states_at_300_K_per_cm3": 1.4e+19, "conduction_bottom_at": "Γ", "distance_to_the_next_conduction_band_eV": 3.31, "hole_mass_mₑ": 3.9, "hole_masses_by_direction_mₑ": {"in the ab plane": 3.5, "along c": 5.0}, "hole_density_of_states_mass_mₑ": 13, "effective_density_of_valence_states_at_300_K_per_cm3": 1.2e+21, "valence_top_at": "near k = (0.37, 0.11, 0.33)", "distance_to_the_next_valence_band_eV": 0.05}, "ground_state": {"method": "r²SCAN", "program": "dft", "energy_above_hull_meV_per_atom": 46, "magnetic_order": "none"}, "notes_on_the_results": {"on_the_method": {"known_error": "We have no test on bands as narrow as its holes', whose masses depend strongly on the functional, and whose real carriers often hop as small polarons, while in our tests the electrons' masses of 12 semiconductors were 8% off HSE06's."}}, "run_times": {"this_property": ["r²SCAN single point with band energies, 2 runs (10 atoms, 4×4×4 k-mesh): 11 s (bands at 1 k-point) and 28 s (bands at 60 k-points) on 4 vCPUs (Intel Xeon).", "r²SCAN single point with band energies, 4 runs (10 atoms, 4×4×4 k-mesh): from 12 s to 24 s (both of those: bands at 320 k-points) on 16 vCPUs, summing to 77 s.", "BoltzTraP2, band interpolation and Boltzmann transport (10 atoms, 4 bands, 581 irreducible k-points): 9 s on 4 vCPUs (Intel Xeon).", "Together these used 24 vCPU-minutes."]}}